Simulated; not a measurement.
{"material": "amorphous Ta₀.₆Ti₀.₄O₂.₃ on 4H-SiC", "family": "amorphous insulators on GaN and silicon carbide", "design": {"channel": "4H-SiC", "host": "Ta", "guest": "Ti", "share": 0.4, "nitrogen": 0}, "what": "one periodic stack of amorphous Ta₀.₆Ti₀.₄O₂.₃ and 4H-SiC(0001), with two interfaces", "formula": "Ta18Ti12C120H24O81Si120", "method": "Quenched from the melt with the learned potential PET-MAD, and partly relaxed in r²SCAN with the channel's inner planes held. The barriers use this stack's line-up, HSE06 edges for the channel, and dielectric-dependent PBE0 edges for the vibrating glass. The channel is two mirrored halves, whose backs are capped with hydrogen and face each other across a gap.", "check_against_measurements": {"summary": "Barriers for holes were compared with 18 photoemission values from three groups, mostly of simple oxides on GaN. A change of insulator within one group's values was 0.63 eV off, against 1.03 eV for predicting no change, but among the metal oxides alone it was hardly better than predicting no change. Barriers for electrons failed the same check (1.6 eV off, no better than no change), and oxynitrides, the interface's own dipole and the other properties are unchecked.", "properties": {"barrier for holes": {"bar": "missed, with an error in a change of 0.63 eV, where 0.5 was allowed and predicting no change gives 1.03", "least_change_taken_as_resolved": "0.65 eV"}}, "failed": {"barrier for electrons": "an error in a change of 1.63 eV, against a bar of 0.50 and 1.60 for predicting no change"}}, "caveats": ["The hybrid's gaps of these glasses can miss those of real films by about 2 eV either way. Silica's is 9.9 eV against a measured 8.9 (Afanas'ev and Stesmans, 2000), and MgO's barriers on GaN are 2.3 eV for holes and 0.1 for electrons, against a measured 1.2 and 2.8 (Supardan and colleagues, 2019)."], "caution": "Some of these results are doubtful; see the notes after them.", "quench_ps": 13.8, "barriers_ev": {"electrons": 0.372, "holes": 1.793}, "r2scan_gap_at_one_k_point_ev": 2.183, "largest_force_left_ev_angstrom": 0.113, "structure_from_learned_potential": {"lattice_angstrom": [[9.228, 5.328, 0.0], [-9.228, 5.328, 0.0], [0.0, 0.0, 45.168]], "sites_fractional": [["Si", 0.0033, 0.5024, 0.606], ["Si", 0.1646, 0.831, 0.6068], ["Si", 0.0051, 0.0038, 0.6068], ["Si", 0.1655, 0.3318, 0.6071], ["Si", 0.3341, 0.6703, 0.6063], ["Si", 0.3344, 0.17, 0.6076], ["Si", 0.5003, 0.5013, 0.6055], ["Si", 0.6657, 0.8365, 0.6055], ["Si", 0.5018, 0.0008, 0.6064], ["Si", 0.6644, 0.3357, 0.6079], ["Si", 0.8322, 0.6716, 0.6071], ["Si", 0.8364, 0.1725, 0.6068], ["C", 0.1679, 0.6682, 0.5918], ["C", 0.3331, 0.0011, 0.5941], ["C", 0.1693, 0.169, 0.5922], ["C", 0.3327, 0.5011, 0.5936], ["C", 0.5, 0.8348, 0.5918], ["C", 0.4999, 0.3348, 0.5926], ["C", 0.6659, 0.6692, 0.5921], ["C", 0.8353, 0.0029, 0.5936], ["C", 0.6674, 0.1702, 0.5934], ["C", 0.8335, 0.5026, 0.5943], ["C", 0.0001, 0.8347, 0.593], ["C", 0.002, 0.3359, 0.5921], ["Si", 0.1669, 0.6669, 0.5507], ["Si", 0.333, 0.0002, 0.5516], ["Si", 0.1672, 0.1671, 0.551], ["Si", 0.3328, 0.5, 0.5513], ["Si", 0.4998, 0.8334, 0.5506], ["Si", 0.4998, 0.3333, 0.551], ["Si", 0.6665, 0.6671, 0.5507], ["Si", 0.8339, 0.0007, 0.5513], ["Si", 0.6668, 0.1676, 0.5513], ["Si", 0.8331, 0.5003, 0.5516], ["Si", 0.0, 0.8334, 0.5512], ["Si", 0.0005, 0.3337, 0.5508], ["C", 0.1667, 0.5, 0.5372], ["C", 0.3333, 0.8333, 0.5372], ["C", 0.1667, 1.0, 0.5372], ["C", 0.3333, 0.3333, 0.5372], ["C", 0.5, 0.6667, 0.5372], ["C", 0.5, 0.1667, 0.5372], ["C", 0.6667, 0.5, 0.5372], ["C", 0.8333, 0.8333, 0.5372], ["C", 0.6667, 1.0, 0.5372], ["C", 0.8333, 0.3333, 0.5372], ["C", 0.0, 0.6667, 0.5372], ["C", 0.0, 0.1667, 0.5372], ["Si", 0.1667, 0.5, 0.4952], ["Si", 0.3333, 0.8333, 0.4952], ["Si", 0.1667, 1.0, 0.4952], ["Si", 0.3333, 0.3333, 0.4952], ["Si", 0.5, 0.6667, 0.4952], ["Si", 0.5, 0.1667, 0.4952], ["Si", 0.6667, 0.5, 0.4952], ["Si", 0.8333, 0.8333, 0.4952], ["Si", 0.6667, 1.0, 0.4952], ["Si", 0.8333, 0.3333, 0.4952], ["Si", 0.0, 0.6667, 0.4952], ["Si", 0.0, 0.1667, 0.4952], ["C", 0.1667, 0.6667, 0.4813], ["C", 0.3333, 0.0, 0.4813], ["C", 0.1667, 0.1667, 0.4813], ["C", 0.3333, 0.5, 0.4813], ["C", 0.5, 0.8333, 0.4813], ["C", 0.5, 0.3333, 0.4813], ["C", 0.6667, 0.6667, 0.4813], ["C", 0.8333, 0.0, 0.4813], ["C", 0.6667, 0.1667, 0.4813], ["C", 0.8333, 0.5, 0.4813], ["C", 0.0, 0.8333, 0.4813], ["C", 0.0, 0.3333, 0.4813], ["Si", 0.1667, 0.6667, 0.4395], ["Si", 0.3333, 0.0, 0.4395], ["Si", 0.1667, 0.1667, 0.4395], ["Si", 0.3333, 0.5, 0.4395], ["Si", 0.5, 0.8333, 0.4395], ["Si", 0.5, 0.3333, 0.4395], ["Si", 0.6667, 0.6667, 0.4395], ["Si", 0.8333, 0.0, 0.4395], ["Si", 0.6667, 0.1667, 0.4395], ["Si", 0.8333, 0.5, 0.4395], ["Si", 0.0, 0.8333, 0.4395], ["Si", 0.0, 0.3333, 0.4395], ["C", 1.0, 0.5, 0.4257], ["C", 0.1667, 0.8333, 0.4257], ["C", 0.0, 0.0, 0.4257], ["C", 0.1667, 0.3333, 0.4257], ["C", 0.3333, 0.6667, 0.4257], ["C", 0.3333, 0.1667, 0.4257], ["C", 0.5, 0.5, 0.4257], ["C", 0.6667, 0.8333, 0.4257], ["C", 0.5, 1.0, 0.4257], ["C", 0.6667, 0.3333, 0.4257], ["C", 0.8333, 0.6667, 0.4257], ["C", 0.8333, 0.1667, 0.4257], ["Si", 1.0, 0.5, 0.3837], ["Si", 0.1667, 0.8333, 0.3837], ["Si", 0.0, 0.0, 0.3837], ["Si", 0.1667, 0.3333, 0.3837], ["Si", 0.3333, 0.6667, 0.3837], ["Si", 0.3333, 0.1667, 0.3837], ["Si", 0.5, 0.5, 0.3837], ["Si", 0.6667, 0.8333, 0.3837], ["Si", 0.5, 1.0, 0.3837], ["Si", 0.6667, 0.3333, 0.3837], ["Si", 0.8333, 0.6667, 0.3837], ["Si", 0.8333, 0.1667, 0.3837], ["C", 0.1667, 0.6667, 0.3698], ["C", 0.3333, 0.0, 0.3698], ["C", 0.1667, 0.1667, 0.3698], ["C", 0.3333, 0.5, 0.3698], ["C", 0.5, 0.8333, 0.3698], ["C", 0.5, 0.3333, 0.3698], ["C", 0.6667, 0.6667, 0.3698], ["C", 0.8333, 0.0, 0.3698], ["C", 0.6667, 0.1667, 0.3698], ["C", 0.8333, 0.5, 0.3698], ["C", 0.0, 0.8333, 0.3698], ["C", 0.0, 0.3333, 0.3698], ["H", 0.1667, 0.6667, 0.3461], ["H", 0.3333, 0.0, 0.3461], ["H", 0.1667, 0.1667, 0.3461], ["H", 0.3333, 0.5, 0.3461], ["H", 0.5, 0.8333, 0.3461], ["H", 0.5, 0.3333, 0.3461], ["H", 0.6667, 0.6667, 0.3461], ["H", 0.8333, 0.0, 0.3461], ["H", 0.6667, 0.1667, 0.3461], ["H", 0.8333, 0.5, 0.3461], ["H", 0.0, 0.8333, 0.3461], ["H", 0.0, 0.3333, 0.3461], ["Si", 0.9965, 0.4983, 0.9987], ["Si", 0.1638, 0.8363, 0.9999], ["Si", 0.9989, 0.0091, 0.9992], ["Si", 0.1679, 0.3383, 0.0025], ["Si", 0.3298, 0.6692, 0.0002], ["Si", 0.327, 0.1685, 0.0008], ["Si", 0.5006, 0.5064, 0.9997], ["Si", 0.663, 0.8341, 0.9992], ["Si", 0.4945, 0.0034, 0.0001], ["Si", 0.6578, 0.3337, 0.0012], ["Si", 0.8293, 0.6667, 0.9997], ["Si", 0.8265, 0.1738, 0.9976], ["C", 0.1618, 0.6675, 0.0131], ["C", 0.3294, 0.0022, 0.0141], ["C", 0.1644, 0.1698, 0.0153], ["C", 0.3342, 0.5063, 0.0143], ["C", 0.4971, 0.8364, 0.0129], ["C", 0.4932, 0.3361, 0.0142], ["C", 0.6663, 0.6706, 0.0145], ["C", 0.8287, 0.005, 0.0118], ["C", 0.6617, 0.1676, 0.0141], ["C", 0.8309, 0.5004, 0.0131], ["C", 0.9968, 0.837, 0.0124], ["C", 0.9963, 0.3337, 0.0134], ["Si", 0.1655, 0.6665, 0.0554], ["Si", 0.3329, 0.0005, 0.0559], ["Si", 0.1664, 0.1669, 0.0564], ["Si", 0.3341, 0.5014, 0.056], ["Si", 0.4998, 0.8339, 0.0554], ["Si", 0.4986, 0.3339, 0.0558], ["Si", 0.6669, 0.6675, 0.0558], ["Si", 0.8325, 0.0012, 0.0548], ["Si", 0.6661, 0.1664, 0.0557], ["Si", 0.8332, 0.5002, 0.0554], ["Si", 0.9993, 0.8341, 0.0551], ["Si", 0.9986, 0.3328, 0.0555], ["C", 0.1667, 0.5, 0.0696], ["C", 0.3333, 0.8333, 0.0696], ["C", 0.1667, 1.0, 0.0696], ["C", 0.3333, 0.3333, 0.0696], ["C", 0.5, 0.6667, 0.0696], ["C", 0.5, 0.1667, 0.0696], ["C", 0.6667, 0.5, 0.0696], ["C", 0.8333, 0.8333, 0.0696], ["C", 0.6667, 1.0, 0.0696], ["C", 0.8333, 0.3333, 0.0696], ["C", 0.0, 0.6667, 0.0696], ["C", 0.0, 0.1667, 0.0696], ["Si", 0.1667, 0.5, 0.1115], ["Si", 0.3333, 0.8333, 0.1115], ["Si", 0.1667, 1.0, 0.1115], ["Si", 0.3333, 0.3333, 0.1115], ["Si", 0.5, 0.6667, 0.1115], ["Si", 0.5, 0.1667, 0.1115], ["Si", 0.6667, 0.5, 0.1115], ["Si", 0.8333, 0.8333, 0.1115], ["Si", 0.6667, 1.0, 0.1115], ["Si", 0.8333, 0.3333, 0.1115], ["Si", 0.0, 0.6667, 0.1115], ["Si", 0.0, 0.1667, 0.1115], ["C", 0.1667, 0.6667, 0.1255], ["C", 0.3333, 0.0, 0.1255], ["C", 0.1667, 0.1667, 0.1255], ["C", 0.3333, 0.5, 0.1255], ["C", 0.5, 0.8333, 0.1255], ["C", 0.5, 0.3333, 0.1255], ["C", 0.6667, 0.6667, 0.1255], ["C", 0.8333, 0.0, 0.1255], ["C", 0.6667, 0.1667, 0.1255], ["C", 0.8333, 0.5, 0.1255], ["C", 0.0, 0.8333, 0.1255], ["C", 0.0, 0.3333, 0.1255], ["Si", 0.1667, 0.6667, 0.1672], ["Si", 0.3333, 0.0, 0.1672], ["Si", 0.1667, 0.1667, 0.1672], ["Si", 0.3333, 0.5, 0.1672], ["Si", 0.5, 0.8333, 0.1672], ["Si", 0.5, 0.3333, 0.1672], ["Si", 0.6667, 0.6667, 0.1672], ["Si", 0.8333, 0.0, 0.1672], ["Si", 0.6667, 0.1667, 0.1672], ["Si", 0.8333, 0.5, 0.1672], ["Si", 0.0, 0.8333, 0.1672], ["Si", 0.0, 0.3333, 0.1672], ["C", 1.0, 0.5, 0.181], ["C", 0.1667, 0.8333, 0.181], ["C", 0.0, 0.0, 0.181], ["C", 0.1667, 0.3333, 0.181], ["C", 0.3333, 0.6667, 0.181], ["C", 0.3333, 0.1667, 0.181], ["C", 0.5, 0.5, 0.181], ["C", 0.6667, 0.8333, 0.181], ["C", 0.5, 1.0, 0.181], ["C", 0.6667, 0.3333, 0.181], ["C", 0.8333, 0.6667, 0.181], ["C", 0.8333, 0.1667, 0.181], ["Si", 1.0, 0.5, 0.223], ["Si", 0.1667, 0.8333, 0.223], ["Si", 0.0, 0.0, 0.223], ["Si", 0.1667, 0.3333, 0.223], ["Si", 0.3333, 0.6667, 0.223], ["Si", 0.3333, 0.1667, 0.223], ["Si", 0.5, 0.5, 0.223], ["Si", 0.6667, 0.8333, 0.223], ["Si", 0.5, 1.0, 0.223], ["Si", 0.6667, 0.3333, 0.223], ["Si", 0.8333, 0.6667, 0.223], ["Si", 0.8333, 0.1667, 0.223], ["C", 0.1667, 0.6667, 0.2369], ["C", 0.3333, 0.0, 0.2369], ["C", 0.1667, 0.1667, 0.2369], ["C", 0.3333, 0.5, 0.2369], ["C", 0.5, 0.8333, 0.2369], ["C", 0.5, 0.3333, 0.2369], ["C", 0.6667, 0.6667, 0.2369], ["C", 0.8333, 0.0, 0.2369], ["C", 0.6667, 0.1667, 0.2369], ["C", 0.8333, 0.5, 0.2369], ["C", 0.0, 0.8333, 0.2369], ["C", 0.0, 0.3333, 0.2369], ["H", 0.1667, 0.6667, 0.2606], ["H", 0.3333, 0.0, 0.2606], ["H", 0.1667, 0.1667, 0.2606], ["H", 0.3333, 0.5, 0.2606], ["H", 0.5, 0.8333, 0.2606], ["H", 0.5, 0.3333, 0.2606], ["H", 0.6667, 0.6667, 0.2606], ["H", 0.8333, 0.0, 0.2606], ["H", 0.6667, 0.1667, 0.2606], ["H", 0.8333, 0.5, 0.2606], ["H", 0.0, 0.8333, 0.2606], ["H", 0.0, 0.3333, 0.2606], ["O", 0.3307, 0.0135, 0.7397], ["O", 0.074, 0.6795, 0.7056], ["O", 0.852, 0.1925, 0.6424], ["Ti", 0.6525, 0.6606, 0.6633], ["O", 0.3486, 0.2846, 0.6928], ["Ta", 0.1744, 0.672, 0.6695], ["O", 0.5857, 0.5765, 0.905], ["O", 0.1184, 0.0243, 0.7011], ["O", 0.4853, 0.013, 0.9631], ["O", 0.8953, 0.2974, 0.8793], ["O", 0.878, 0.339, 0.696], ["O", 0.1438, 0.497, 0.6878], ["Ti", 0.4575, 0.9462, 0.7777], ["O", 0.0302, 0.1208, 0.8689], ["O", 0.3375, 0.1826, 0.6439], ["O", 0.4834, 0.3407, 0.7515], ["Ti", 0.1816, 0.8136, 0.7376], ["Ti", 0.5339, 0.3346, 0.6757], ["O", 0.2636, 0.5787, 0.7971], ["O", 0.3164, 0.9379, 0.802], ["O", 0.3244, 0.6716, 0.9637], ["O", 0.087, 0.2461, 0.8108], ["O", 0.0175, 0.0438, 0.964], ["O", 0.6027, 0.1122, 0.76], ["O", 0.8562, 0.1321, 0.7346], ["O", 0.5473, 0.8694, 0.7988], ["O", 0.7696, 0.3628, 0.9194], ["O", 0.7708, 0.8674, 0.8621], ["Ta", 0.94, 0.9277, 0.8824], ["O", 0.2912, 0.8553, 0.9108], ["O", 0.3354, 0.684, 0.6427], ["O", 0.209, 0.4202, 0.8647], ["O", 0.4838, 0.6228, 0.7475], ["O", 0.1423, 0.0294, 0.9145], ["Ta", 0.9639, 0.0357, 0.7271], ["O", 0.5644, 0.7299, 0.6913], ["O", 0.9346, 0.9868, 0.7697], ["O", 0.1853, 0.3464, 0.9666], ["O", 0.6553, 0.8185, 0.9626], ["O", 0.5695, 0.2412, 0.7038], ["Ta", 0.5315, 0.881, 0.6742], ["O", 0.1539, 0.8038, 0.6426], ["O", 0.8138, 0.6842, 0.6429], ["O", 0.5985, 0.2157, 0.8435], ["O", 0.0951, 0.535, 0.9096], ["O", 0.0505, 0.8454, 0.7524], ["Ti", 0.1362, 0.1366, 0.7917], ["O", 0.4521, 0.1505, 0.9164], ["Ti", 0.0964, 0.5884, 0.807], ["O", 0.4847, 0.6326, 0.8475], ["Ti", 0.4212, 0.2083, 0.8382], ["O", 0.1847, 0.7089, 0.8394], ["O", 0.6683, 0.0881, 0.9061], ["O", 0.324, 0.2055, 0.8048], ["O", 0.6306, 0.3161, 0.9661], ["O", 0.8155, 0.657, 0.9631], ["O", 0.0232, 0.5066, 0.6421], ["Ta", 0.6938, 0.1324, 0.8634], ["O", 0.9995, 0.4847, 0.9625], ["O", 0.2953, 0.0394, 0.8562], ["O", 0.0636, 0.9591, 0.812], ["O", 0.0192, 0.8257, 0.8652], ["Ta", 0.2789, 0.9997, 0.934], ["O", 0.4444, 0.3609, 0.8592], ["O", 0.8084, 0.1984, 0.9613], ["O", 0.8386, 0.8359, 0.9177], ["O", 0.1557, 0.4396, 0.7409], ["O", 0.7634, 0.6625, 0.7567], ["Ta", 0.7266, 0.2032, 0.728], ["O", 0.85, 0.3819, 0.7474], ["Ta", 0.348, 0.1982, 0.7315], ["O", 0.9902, 0.422, 0.8241], ["O", 0.637, 0.5346, 0.6946], ["Ta", 0.6137, 0.812, 0.8335], ["Ta", 0.8973, 0.7941, 0.7852], ["O", 0.6426, 0.0331, 0.6977], ["Ti", 0.0242, 0.4844, 0.727], ["O", 0.1546, 0.3162, 0.6431], ["Ta", 0.9393, 0.3628, 0.9264], ["Ta", 0.6796, 0.6801, 0.9396], ["Ti", 0.9934, 0.3171, 0.669], ["Ta", 0.1669, 0.8729, 0.8335], ["O", 0.0251, 0.185, 0.6909], ["O", 0.6467, 0.3381, 0.6439], ["O", 0.3044, 0.1534, 0.9639], ["Ti", 0.6434, 0.6605, 0.7281], ["O", 0.3455, 0.8181, 0.6903], ["O", 0.5125, 0.9897, 0.642], ["O", 0.8115, 0.8562, 0.7161], ["O", 0.1718, 0.1758, 0.7496], ["O", 0.0293, 0.015, 0.6424], ["O", 0.8196, 0.1265, 0.836], ["Ta", 0.1513, 0.2067, 0.9373], ["Ti", 0.3032, 0.6006, 0.7592], ["O", 0.363, 0.7999, 0.7505], ["O", 0.5197, 0.527, 0.964], ["Ta", 0.27, 0.6806, 0.9246], ["O", 0.7442, 0.7744, 0.809], ["O", 0.1079, 0.6295, 0.7598], ["Ti", 0.1601, 0.1446, 0.6696], ["O", 0.562, 0.9343, 0.8563], ["O", 0.5118, 0.5084, 0.6424], ["O", 0.9922, 0.7022, 0.8054], ["O", 0.1764, 0.8485, 0.9634], ["Ta", 0.6188, 0.1786, 0.9366], ["O", 0.3937, 0.6542, 0.9028], ["Ta", 0.0249, 0.2864, 0.8488], ["O", 0.6516, 0.8287, 0.6421], ["O", 0.0008, 0.2217, 0.9214], ["O", 0.3011, 0.3421, 0.9125], ["Ta", 0.4034, 0.4855, 0.8811]]}, "structure_after_r2scan": {"lattice_angstrom": [[9.228, 5.328, 0.0], [-9.228, 5.328, 0.0], [0.0, 0.0, 45.168]], "sites_fractional": [["Si", 0.0034, 0.4988, 0.6062], ["Si", 0.165, 0.8275, 0.6073], ["Si", 0.0065, 0.0009, 0.6068], ["Si", 0.1666, 0.3287, 0.6069], ["Si", 0.3353, 0.6673, 0.6064], ["Si", 0.3364, 0.1678, 0.6072], ["Si", 0.5007, 0.4983, 0.6055], ["Si", 0.6663, 0.8335, 0.6055], ["Si", 0.5032, 0.9979, 0.6072], ["Si", 0.6656, 0.3328, 0.6076], ["Si", 0.8331, 0.669, 0.607], ["Si", 0.8369, 0.169, 0.6069], ["C", 0.1684, 0.6653, 0.5922], ["C", 0.3341, 0.9981, 0.5946], ["C", 0.1704, 0.1665, 0.5922], ["C", 0.3334, 0.4986, 0.5937], ["C", 0.5007, 0.8326, 0.592], ["C", 0.501, 0.3327, 0.5924], ["C", 0.6665, 0.6666, 0.5922], ["C", 0.8362, 0.0002, 0.5938], ["C", 0.6681, 0.167, 0.5936], ["C", 0.8347, 0.5005, 0.5944], ["C", 0.0013, 0.8321, 0.5932], ["C", 0.0025, 0.333, 0.5923], ["Si", 0.167, 0.6664, 0.5508], ["Si", 0.3332, 0.9995, 0.5517], ["Si", 0.1674, 0.1667, 0.5509], ["Si", 0.3329, 0.4996, 0.5512], ["Si", 0.4998, 0.8331, 0.5507], ["Si", 0.4999, 0.3329, 0.5509], ["Si", 0.6666, 0.6666, 0.5507], ["Si", 0.834, 0.0001, 0.5514], ["Si", 0.6668, 0.1669, 0.5515], ["Si", 0.8334, 0.5, 0.5516], ["Si", 0.0002, 0.833, 0.5512], ["Si", 0.0005, 0.3332, 0.5509], ["C", 0.1667, 0.5, 0.5372], ["C", 0.3333, 0.8333, 0.5372], ["C", 0.1667, 1.0, 0.5372], ["C", 0.3333, 0.3333, 0.5372], ["C", 0.5, 0.6667, 0.5372], ["C", 0.5, 0.1667, 0.5372], ["C", 0.6667, 0.5, 0.5372], ["C", 0.8333, 0.8333, 0.5372], ["C", 0.6667, 1.0, 0.5372], ["C", 0.8333, 0.3333, 0.5372], ["C", 0.0, 0.6667, 0.5372], ["C", 0.0, 0.1667, 0.5372], ["Si", 0.1667, 0.5, 0.4952], ["Si", 0.3333, 0.8333, 0.4952], ["Si", 0.1667, 1.0, 0.4952], ["Si", 0.3333, 0.3333, 0.4952], ["Si", 0.5, 0.6667, 0.4952], ["Si", 0.5, 0.1667, 0.4952], ["Si", 0.6667, 0.5, 0.4952], ["Si", 0.8333, 0.8333, 0.4952], ["Si", 0.6667, 1.0, 0.4952], ["Si", 0.8333, 0.3333, 0.4952], ["Si", 0.0, 0.6667, 0.4952], ["Si", 0.0, 0.1667, 0.4952], ["C", 0.1667, 0.6667, 0.4813], ["C", 0.3333, 0.0, 0.4813], ["C", 0.1667, 0.1667, 0.4813], ["C", 0.3333, 0.5, 0.4813], ["C", 0.5, 0.8333, 0.4813], ["C", 0.5, 0.3333, 0.4813], ["C", 0.6667, 0.6667, 0.4813], ["C", 0.8333, 0.0, 0.4813], ["C", 0.6667, 0.1667, 0.4813], ["C", 0.8333, 0.5, 0.4813], ["C", 0.0, 0.8333, 0.4813], ["C", 0.0, 0.3333, 0.4813], ["Si", 0.1667, 0.6667, 0.4395], ["Si", 0.3333, 0.0, 0.4395], ["Si", 0.1667, 0.1667, 0.4395], ["Si", 0.3333, 0.5, 0.4395], ["Si", 0.5, 0.8333, 0.4395], ["Si", 0.5, 0.3333, 0.4395], ["Si", 0.6667, 0.6667, 0.4395], ["Si", 0.8333, 0.0, 0.4395], ["Si", 0.6667, 0.1667, 0.4395], ["Si", 0.8333, 0.5, 0.4395], ["Si", 0.0, 0.8333, 0.4395], ["Si", 0.0, 0.3333, 0.4395], ["C", 1.0, 0.5, 0.4257], ["C", 0.1667, 0.8333, 0.4257], ["C", 0.0, 0.0, 0.4257], ["C", 0.1667, 0.3333, 0.4257], ["C", 0.3333, 0.6667, 0.4257], ["C", 0.3333, 0.1667, 0.4257], ["C", 0.5, 0.5, 0.4257], ["C", 0.6667, 0.8333, 0.4257], ["C", 0.5, 1.0, 0.4257], ["C", 0.6667, 0.3333, 0.4257], ["C", 0.8333, 0.6667, 0.4257], ["C", 0.8333, 0.1667, 0.4257], ["Si", 1.0, 0.5, 0.3837], ["Si", 0.1667, 0.8333, 0.3837], ["Si", 0.0, 0.0, 0.3837], ["Si", 0.1667, 0.3333, 0.3837], ["Si", 0.3333, 0.6667, 0.3837], ["Si", 0.3333, 0.1667, 0.3837], ["Si", 0.5, 0.5, 0.3837], ["Si", 0.6667, 0.8333, 0.3837], ["Si", 0.5, 1.0, 0.3837], ["Si", 0.6667, 0.3333, 0.3837], ["Si", 0.8333, 0.6667, 0.3837], ["Si", 0.8333, 0.1667, 0.3837], ["C", 0.1667, 0.6667, 0.3698], ["C", 0.3333, 0.0, 0.3698], ["C", 0.1667, 0.1667, 0.3698], ["C", 0.3333, 0.5, 0.3698], ["C", 0.5, 0.8333, 0.3698], ["C", 0.5, 0.3333, 0.3698], ["C", 0.6667, 0.6667, 0.3698], ["C", 0.8333, 0.0, 0.3698], ["C", 0.6667, 0.1667, 0.3698], ["C", 0.8333, 0.5, 0.3698], ["C", 0.0, 0.8333, 0.3698], ["C", 0.0, 0.3333, 0.3698], ["H", 0.1667, 0.6667, 0.3461], ["H", 0.3333, 0.0, 0.3461], ["H", 0.1667, 0.1667, 0.3461], ["H", 0.3333, 0.5, 0.3461], ["H", 0.5, 0.8333, 0.3461], ["H", 0.5, 0.3333, 0.3461], ["H", 0.6667, 0.6667, 0.3461], ["H", 0.8333, 0.0, 0.3461], ["H", 0.6667, 0.1667, 0.3461], ["H", 0.8333, 0.5, 0.3461], ["H", 0.0, 0.8333, 0.3461], ["H", 0.0, 0.3333, 0.3461], ["Si", 0.9982, 0.4954, 0.9987], ["Si", 0.1652, 0.8336, 0.0005], ["Si", 0.0003, 0.0053, 0.9995], ["Si", 0.1689, 0.3346, 0.0022], ["Si", 0.331, 0.6663, 0.0003], ["Si", 0.3286, 0.1653, 0.0009], ["Si", 0.5016, 0.5039, 0.9997], ["Si", 0.665, 0.8313, 0.9989], ["Si", 0.4964, 0.0012, 0.0003], ["Si", 0.6603, 0.3318, 0.0008], ["Si", 0.8308, 0.6643, 0.0002], ["Si", 0.8288, 0.1703, 0.9982], ["C", 0.1632, 0.665, 0.0132], ["C", 0.3313, 1.0, 0.0144], ["C", 0.1659, 0.1672, 0.0154], ["C", 0.3345, 0.5031, 0.0142], ["C", 0.4987, 0.8341, 0.0127], ["C", 0.4953, 0.3339, 0.0138], ["C", 0.6673, 0.6683, 0.0146], ["C", 0.8299, 0.0019, 0.012], ["C", 0.6635, 0.166, 0.0141], ["C", 0.8324, 0.4981, 0.0131], ["C", 0.998, 0.8342, 0.0128], ["C", 0.9983, 0.3314, 0.0135], ["Si", 0.1656, 0.6658, 0.0554], ["Si", 0.3332, 0.0002, 0.056], ["Si", 0.1666, 0.1666, 0.0563], ["Si", 0.3341, 0.5008, 0.0559], ["Si", 0.5001, 0.8335, 0.0553], ["Si", 0.4988, 0.3335, 0.0557], ["Si", 0.6669, 0.6671, 0.0558], ["Si", 0.8325, 0.0005, 0.0549], ["Si", 0.6662, 0.1661, 0.0557], ["Si", 0.8334, 0.4996, 0.0553], ["Si", 0.9994, 0.8335, 0.0553], ["Si", 0.999, 0.3324, 0.0555], ["C", 0.1667, 0.5, 0.0696], ["C", 0.3333, 0.8333, 0.0696], ["C", 0.1667, 1.0, 0.0696], ["C", 0.3333, 0.3333, 0.0696], ["C", 0.5, 0.6667, 0.0696], ["C", 0.5, 0.1667, 0.0696], ["C", 0.6667, 0.5, 0.0696], ["C", 0.8333, 0.8333, 0.0696], ["C", 0.6667, 1.0, 0.0696], ["C", 0.8333, 0.3333, 0.0696], ["C", 0.0, 0.6667, 0.0696], ["C", 0.0, 0.1667, 0.0696], ["Si", 0.1667, 0.5, 0.1115], ["Si", 0.3333, 0.8333, 0.1115], ["Si", 0.1667, 1.0, 0.1115], ["Si", 0.3333, 0.3333, 0.1115], ["Si", 0.5, 0.6667, 0.1115], ["Si", 0.5, 0.1667, 0.1115], ["Si", 0.6667, 0.5, 0.1115], ["Si", 0.8333, 0.8333, 0.1115], ["Si", 0.6667, 1.0, 0.1115], ["Si", 0.8333, 0.3333, 0.1115], ["Si", 0.0, 0.6667, 0.1115], ["Si", 0.0, 0.1667, 0.1115], ["C", 0.1667, 0.6667, 0.1255], ["C", 0.3333, 0.0, 0.1255], ["C", 0.1667, 0.1667, 0.1255], ["C", 0.3333, 0.5, 0.1255], ["C", 0.5, 0.8333, 0.1255], ["C", 0.5, 0.3333, 0.1255], ["C", 0.6667, 0.6667, 0.1255], ["C", 0.8333, 0.0, 0.1255], ["C", 0.6667, 0.1667, 0.1255], ["C", 0.8333, 0.5, 0.1255], ["C", 0.0, 0.8333, 0.1255], ["C", 0.0, 0.3333, 0.1255], ["Si", 0.1667, 0.6667, 0.1672], ["Si", 0.3333, 0.0, 0.1672], ["Si", 0.1667, 0.1667, 0.1672], ["Si", 0.3333, 0.5, 0.1672], ["Si", 0.5, 0.8333, 0.1672], ["Si", 0.5, 0.3333, 0.1672], ["Si", 0.6667, 0.6667, 0.1672], ["Si", 0.8333, 0.0, 0.1672], ["Si", 0.6667, 0.1667, 0.1672], ["Si", 0.8333, 0.5, 0.1672], ["Si", 0.0, 0.8333, 0.1672], ["Si", 0.0, 0.3333, 0.1672], ["C", 1.0, 0.5, 0.181], ["C", 0.1667, 0.8333, 0.181], ["C", 0.0, 0.0, 0.181], ["C", 0.1667, 0.3333, 0.181], ["C", 0.3333, 0.6667, 0.181], ["C", 0.3333, 0.1667, 0.181], ["C", 0.5, 0.5, 0.181], ["C", 0.6667, 0.8333, 0.181], ["C", 0.5, 1.0, 0.181], ["C", 0.6667, 0.3333, 0.181], ["C", 0.8333, 0.6667, 0.181], ["C", 0.8333, 0.1667, 0.181], ["Si", 1.0, 0.5, 0.223], ["Si", 0.1667, 0.8333, 0.223], ["Si", 0.0, 0.0, 0.223], ["Si", 0.1667, 0.3333, 0.223], ["Si", 0.3333, 0.6667, 0.223], ["Si", 0.3333, 0.1667, 0.223], ["Si", 0.5, 0.5, 0.223], ["Si", 0.6667, 0.8333, 0.223], ["Si", 0.5, 1.0, 0.223], ["Si", 0.6667, 0.3333, 0.223], ["Si", 0.8333, 0.6667, 0.223], ["Si", 0.8333, 0.1667, 0.223], ["C", 0.1667, 0.6667, 0.2369], ["C", 0.3333, 0.0, 0.2369], ["C", 0.1667, 0.1667, 0.2369], ["C", 0.3333, 0.5, 0.2369], ["C", 0.5, 0.8333, 0.2369], ["C", 0.5, 0.3333, 0.2369], ["C", 0.6667, 0.6667, 0.2369], ["C", 0.8333, 0.0, 0.2369], ["C", 0.6667, 0.1667, 0.2369], ["C", 0.8333, 0.5, 0.2369], ["C", 0.0, 0.8333, 0.2369], ["C", 0.0, 0.3333, 0.2369], ["H", 0.1667, 0.6667, 0.2606], ["H", 0.3333, 0.0, 0.2606], ["H", 0.1667, 0.1667, 0.2606], ["H", 0.3333, 0.5, 0.2606], ["H", 0.5, 0.8333, 0.2606], ["H", 0.5, 0.3333, 0.2606], ["H", 0.6667, 0.6667, 0.2606], ["H", 0.8333, 0.0, 0.2606], ["H", 0.6667, 0.1667, 0.2606], ["H", 0.8333, 0.5, 0.2606], ["H", 0.0, 0.8333, 0.2606], ["H", 0.0, 0.3333, 0.2606], ["O", 0.3482, 0.9994, 0.7406], ["O", 0.0828, 0.6646, 0.7064], ["O", 0.8537, 0.1846, 0.6428], ["Ti", 0.654, 0.6539, 0.6629], ["O", 0.3481, 0.279, 0.6937], ["Ta", 0.176, 0.6622, 0.669], ["O", 0.5994, 0.554, 0.9058], ["O", 0.1299, 0.0097, 0.6997], ["O", 0.4885, 0.0118, 0.9632], ["O", 0.9102, 0.2805, 0.8787], ["O", 0.8845, 0.3213, 0.6974], ["O", 0.1478, 0.4852, 0.6872], ["Ti", 0.4765, 0.9293, 0.7784], ["O", 0.046, 0.104, 0.8702], ["O", 0.3432, 0.1814, 0.6439], ["O", 0.4946, 0.3234, 0.7535], ["Ti", 0.2074, 0.8011, 0.737], ["Ti", 0.5269, 0.3243, 0.6738], ["O", 0.2836, 0.5576, 0.7969], ["O", 0.3296, 0.9113, 0.8023], ["O", 0.328, 0.6656, 0.9637], ["O", 0.107, 0.2209, 0.8116], ["O", 0.0194, 0.0343, 0.9644], ["O", 0.6199, 0.1002, 0.7617], ["O", 0.8729, 0.1139, 0.7371], ["O", 0.5659, 0.8532, 0.7998], ["O", 0.7837, 0.356, 0.9185], ["O", 0.7979, 0.847, 0.8601], ["Ta", 0.9597, 0.9107, 0.883], ["O", 0.3055, 0.8445, 0.9119], ["O", 0.3381, 0.6782, 0.6431], ["O", 0.2266, 0.4029, 0.8645], ["O", 0.5037, 0.6086, 0.7478], ["O", 0.1504, 0.0151, 0.9158], ["Ta", 0.9867, 0.0215, 0.7271], ["O", 0.5777, 0.7288, 0.6921], ["O", 0.9522, 0.9638, 0.7696], ["O", 0.1862, 0.3365, 0.9662], ["O", 0.6606, 0.8149, 0.9624], ["O", 0.5537, 0.2263, 0.7027], ["Ta", 0.5362, 0.8747, 0.6747], ["O", 0.1546, 0.7968, 0.6433], ["O", 0.816, 0.6804, 0.643], ["O", 0.6135, 0.1897, 0.8426], ["O", 0.1121, 0.5185, 0.91], ["O", 0.0732, 0.8267, 0.7529], ["Ti", 0.1551, 0.1127, 0.7914], ["O", 0.4604, 0.1449, 0.9167], ["Ti", 0.1172, 0.5689, 0.8066], ["O", 0.5068, 0.6115, 0.8483], ["Ti", 0.4363, 0.1841, 0.8387], ["O", 0.1992, 0.6847, 0.8397], ["O", 0.6784, 0.0819, 0.9066], ["O", 0.3416, 0.1797, 0.8052], ["O", 0.639, 0.3146, 0.9654], ["O", 0.8184, 0.6533, 0.9637], ["O", 0.0228, 0.4987, 0.6426], ["Ta", 0.7123, 0.1132, 0.8633], ["O", 0.0027, 0.4779, 0.9626], ["O", 0.3138, 0.0152, 0.8563], ["O", 0.0778, 0.935, 0.8124], ["O", 0.043, 0.8081, 0.8673], ["Ta", 0.2911, 0.9884, 0.9347], ["O", 0.4565, 0.3336, 0.8612], ["O", 0.8131, 0.1916, 0.9616], ["O", 0.8442, 0.8251, 0.9173], ["O", 0.1733, 0.424, 0.74], ["O", 0.7817, 0.6411, 0.7554], ["Ta", 0.7512, 0.1862, 0.7302], ["O", 0.8727, 0.3671, 0.7494], ["Ta", 0.3755, 0.1875, 0.7302], ["O", 0.0095, 0.4011, 0.8232], ["O", 0.6411, 0.5254, 0.6938], ["Ta", 0.6348, 0.7903, 0.8333], ["Ta", 0.9146, 0.7712, 0.7841], ["O", 0.649, 0.0247, 0.6989], ["Ti", 0.0408, 0.4712, 0.727], ["O", 0.1575, 0.3105, 0.6432], ["Ta", 0.9506, 0.3526, 0.9271], ["Ta", 0.6839, 0.6728, 0.9395], ["Ti", 0.9988, 0.3041, 0.6687], ["Ta", 0.1796, 0.8483, 0.8338], ["O", 0.0317, 0.172, 0.6914], ["O", 0.6495, 0.3333, 0.6437], ["O", 0.3078, 0.1469, 0.964], ["Ti", 0.6622, 0.6497, 0.7276], ["O", 0.3489, 0.8073, 0.6913], ["O", 0.5151, 0.9849, 0.643], ["O", 0.8301, 0.8435, 0.7166], ["O", 0.1879, 0.1527, 0.7492], ["O", 0.0342, 0.0107, 0.6424], ["O", 0.8392, 0.1078, 0.8358], ["Ta", 0.1579, 0.1936, 0.9377], ["Ti", 0.3211, 0.583, 0.7588], ["O", 0.3866, 0.786, 0.7506], ["O", 0.5217, 0.5242, 0.964], ["Ta", 0.2877, 0.668, 0.9236], ["O", 0.7597, 0.7502, 0.8079], ["O", 0.1341, 0.6158, 0.7597], ["Ti", 0.1675, 0.1377, 0.6694], ["O", 0.5891, 0.9114, 0.8584], ["O", 0.5102, 0.5015, 0.6425], ["O", 0.0093, 0.6799, 0.8054], ["O", 0.1797, 0.8446, 0.9642], ["Ta", 0.6292, 0.1766, 0.9362], ["O", 0.4162, 0.64, 0.9038], ["Ta", 0.0423, 0.2678, 0.8486], ["O", 0.6514, 0.8223, 0.6423], ["O", 0.0047, 0.207, 0.922], ["O", 0.3099, 0.3291, 0.9134], ["Ta", 0.4204, 0.4654, 0.8813]]}, "definitions": "The barrier for holes is the channel's valence edge less the insulator's, and that for electrons is the insulator's conduction edge less the channel's. By our own rule, the glass's valence edge passes over one filled level for every 20 anions, which in oxides usually puts it 0.2 to 0.7 eV under the highest, and with nitrogen can put it further. Its conduction edge passes over up to as many empty levels that are spread over fewer than ten atoms.", "notes_on_the_results": {"known_limit": "Against 12 measured cases on GaN and SiC, ten of this method's conduction edges were within about 0.8 eV, as often high as low. MgO's was about 3 eV too low, and that of an oxide of Al and Ti 1.5 eV too high. So a change in the barrier for electrons between insulators was no better than predicting none. "}, "run_times": ["r²SCAN and HSE06 on the channel's crystal (8 atoms): 8 s on 16 vCPUs (Intel Xeon).", "melt, quench and vibrations of the glass with PET-MAD, 6 runs (99 atoms): 1,526 to 2,087 s each on 4 vCPUs (AMD EPYC).", "r²SCAN relaxation of the glass in the DFT code, 6 runs (99 atoms): 142 to 1,364 s each on 16 vCPUs (AMD EPYC, Intel Xeon).", "levels of the glass in the DFT code, once with HSE06 and twice with dielectric-dependent PBE0, 6 runs (99 atoms): 264 to 452 s each on 16 vCPUs (AMD EPYC, Intel Xeon).", "melt and quench of the insulator on the channel with PET-MAD, 10 runs (279 atoms): 849 to 2,182 s each on 16 vCPUs (AMD EPYC, Intel Xeon).", "r²SCAN relaxation of the stack in the DFT code, 10 runs (375 atoms): 175 to 497 s each on 16 vCPUs (AMD EPYC, Intel Xeon)."]}